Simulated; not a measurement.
{"formula": "HfCo4Ir", "space_group": "F-43m", "property": "orbital make-up of the electronic states", "method": {"name": "r²SCAN, with Löwdin's projections of the states", "program": "our DFT code", "known_error": "In our tests on 61 crystals, our DFT code and VASP agreed within 0.05 eV on a centre and 1 point on a share nine times in ten, but another choice of orbitals often changes a share by 10 to 60% of itself, and typically moves a centre by 0.1 eV, or by 0.3 for an early metal's d and 0.7 for a metal's p."}, "notes": ["Our DFT code projects the states on free atoms' orbitals, made orthogonal by Löwdin's method, and our own script averages over energy, so counts and shares are approximate.", "A shell's centre is the mean energy of the middle 80% of its filled states, over all its element's atoms, and its marks are the means around their 10% and 90% points. Its count includes its share of the bonds, so a formally empty shell has one too.", "Energies are from the Fermi level, and states are counted down to −12 eV, or −17 for Hf 5d. A shell may have gaps between its marks, so its centre is a mean and needn't be a level. Weight in a distant band can pull a mark far out, and the centre too.", "Densities of states are of both spins, and are converged to about 5%, except beside narrow peaks and in dips. Those at the Fermi level are averaged over about 0.1 eV, so beside a steep edge they take in its tail.", "The rest of the states lies in shells that aren't named, such as most elements' outer s, or in no orbital, as between the atoms. Most metals' empty p shells aren't projected on, so their neighbours' counts and shares take in part of that weight.", "These states are calculated without spin–orbit coupling, which would split Hf 5d and Ir 5d.", "The remaining notes are on the crystal's structure and ground state.", "r²SCAN puts the magnetic metals Cr, Fe and Co too low in energy beside many of their compounds, so one that has been made can seem unstable, most of all where that element is among its competing phases.", "r²SCAN can give a metal moments that are too large, or that the real one lacks, and can choose the wrong order."], "values": {"filled_shells": {"Hf 5d": {"electrons_per_atom": 3.3, "centre_eV": -3.09, "lower_mark_eV": -5.8, "upper_mark_eV": -0.5}, "Co 3d": {"electrons_per_atom": 7.7, "centre_eV": -3.02, "lower_mark_eV": -5.0, "upper_mark_eV": -1.0}, "Ir 5d": {"electrons_per_atom": 8.0, "centre_eV": -3.12, "lower_mark_eV": -5.2, "upper_mark_eV": -1.0}}, "states_at_the_fermi_level_per_eV_per_atom": 0.72, "mean_states_per_eV_per_atom_in_ranges_from_the_fermi_level": {"−1.5 to 0 eV": 0.84, "−0.3 to 0 eV": 0.8, "0 to 0.3 eV": 1.1, "0 to 1.5 eV": 1.02}, "shares_at_the_fermi_level_percent": {"Co 3d": 65, "Hf 5d": 16, "Ir 5d": 9, "the rest": 10}, "states_at_the_fermi_level_per_eV_per_atom_of_its_element": {"Hf 5d": 0.68, "Co 3d": 0.7, "Ir 5d": 0.39}}, "structure": {"cell": {"a": 6.737}, "sites": [["Hf", "4a", 0, 0, 0], ["Co", "16e", 0.6252, 0.6252, 0.6252], ["Ir", "4c", 0.25, 0.25, 0.25]], "relaxed_in": "r²SCAN", "starting_structure": "a calculated one from the Alexandria database"}, "ground_state": {"method": "r²SCAN", "program": "our DFT code", "energy_above_hull_meV_per_atom": 65, "magnetic_order": "ferromagnetic"}, "notes_on_the_results": {"notes": ["Within 1.5 eV of the Fermi level the density of states, per eV and atom and averaged over about 0.1 eV, is highest (1.70) at +0.40 eV. It stays above half of that from +0.08 to +0.72 eV. Within 1.5 eV of the Fermi level it is lowest (0.42) at the upper end of that range."]}, "run_times": {"this_property": ["Our DFT code, r²SCAN single point with density of states (6 atoms, 9×9×9 k-mesh, 17×17×17 k-mesh for the density of states, spin-polarised): 97 s on 4 vCPUs (AMD EPYC)."]}}